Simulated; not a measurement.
{"formula": "La2H2I3Cl", "space_group": "P3m1", "property": "relaxed structure and formation energy", "method": {"name": "r²SCAN+rVV10", "program": "dft", "known_error": "On layered crystals in our tests, it missed measured formation enthalpies by 0.08 eV per atom and volumes by 1.9% on average. Its competing phases and elements may have used any of our builds. Put on one zero, their energies agreed within 0.13 meV per atom in nine of ten, but about one magnetic run in fifty ended in another state."}, "notes": ["A learned potential took the relaxation's first steps, and DFT finished it. No distortion of lower symmetry was looked for, except any that an order of spins or orbitals brings, so the crystal may be unstable against one.", "The values with spin–orbit coupling rest on a further run, with no atom moved. All the others leave it out.", "The hull is built from a list of measured and predicted phases of these elements, in the same method. Most of those were relaxed by a learned potential and then loosely by DFT, which in a few left the potential's cell as it was.", "The formation energy leaves out zero-point energy, which matters with so much hydrogen.", "A label such as La1 counts that element's sites, in the structure's order.", "Our list of phases has no other structure of this formula, so none was compared.", "The gap of a halide in r²SCAN+rVV10 is typically 25 to 35% too narrow, by our tests.", "With spin–orbit coupling a gap in r²SCAN+rVV10 is usually too narrow, so it needn't be nearer the real one than the gap without."], "structure": {"cell": {"a": 4.174, "c": 14.85}, "sites": [["La", "1a", 0, 0, 0], ["La", "1a", 0, 0, 0.4721], ["H", "1b", "1/3", "2/3", 0.4754], ["H", "1c", "2/3", "1/3", 1], ["I", "1b", "1/3", "2/3", 0.1479], ["I", "1b", "1/3", "2/3", 0.8521], ["I", "1c", "2/3", "1/3", 0.6212], ["Cl", "1c", "2/3", "1/3", 0.3584]], "relaxed_in": "r²SCAN+rVV10", "before_relaxation": {"source": "a calculated one from the Open Quantum Materials Database", "space_group": "P3m1", "cell": {"a": 4.188, "c": 15.834}, "sites": [["La", "1a", 0, 0, 0], ["La", "1a", 0, 0, 0.4892], ["H", "1b", "1/3", "2/3", 0.4934], ["H", "1c", "2/3", "1/3", 0.9994], ["I", "1b", "1/3", "2/3", 0.1383], ["I", "1b", "1/3", "2/3", 0.8616], ["I", "1c", "2/3", "1/3", 0.6287], ["Cl", "1c", "2/3", "1/3", 0.3826]]}}, "values": {"formation_energy_eV_per_atom": -1.675, "energy_above_hull_meV_per_atom": 3, "cohesive_energy_eV_per_atom": 4.02, "band_gap_eV": 3.46, "gap_is_direct": false, "least_direct_gap_eV": 3.5, "density_g_per_cm3": 5.16, "volume_Å3_per_atom": 28.01, "magnetic_order": "none", "formation_energy_with_spin_orbit_eV_per_atom": -1.666, "band_gap_with_spin_orbit_eV": 3.29, "least_direct_gap_with_spin_orbit_eV": 3.32, "dimensions_of_bonding": 2, "is_polar": true, "nearest_neighbours_Å": {"La–H": 2.41, "La–Cl": 2.94, "H–I": 3.24, "La–I": 3.26}, "neighbours": {"La1": "3 H at 2.41 Å and 6 I at 3.26 Å [LaH₃I₆ tricapped trigonal prism]", "La2": "3 H at 2.41 Å, 3 Cl at 2.94 Å and 3 I at 3.27 Å", "H1 and H2": "3 La at 2.41 Å", "I1 and I2": "3 La at 3.26 Å", "I3": "3 H at 3.24 Å and 3 La at 3.27 Å", "Cl": "3 La at 2.94 Å"}, "lowest_mixture_of_other_formulas": [{"formula": "LaHI2", "space_group": "P6_3/mmc", "share_of_atoms": 0.75, "formation_energy_eV_per_atom": -1.515, "structure_is_by_analogy": true}, {"formula": "LaHCl2", "space_group": "P6_3/mmc", "share_of_atoms": 0.25, "formation_energy_eV_per_atom": -2.167, "structure_is_by_analogy": true}], "energy_above_that_mixture_meV_per_atom": 3}, "notes_on_the_results": {"notes": ["Through its 3 H and 6 I, La1 shares faces with 6 La. Through its 3 H, 3 I and 3 Cl, La2 shares faces with 6 La.", "The strongest bonds, judged by their lengths, form layers, and the shortest contact between those is I–Cl at 3.95 Å.", "The formation energy is relative to double hcp La, H₂ molecules, solid I₂ and Cl₂ molecules.", "No moments survive from a start with parallel spins.", "The band gap is indirect, from a point near k = (0.08, 0, 0.07) to A. At their nearest, the two edges' k-points lie 0.23 Å⁻¹ apart. The least direct gap lies at a point near k = (0.03, 0, 0). Here k is in the reciprocal axes of the conventional cell."]}, "run_times": {"relaxation_and_ground_state": ["The learned potential PET-MAD, first guess at the structure, which DFT may not use (8 atoms): 14 s on 4 vCPUs (Intel Xeon).", "r²SCAN+rVV10 single point, 2 runs (8 atoms): 10 s (36 k-points) and 37 s (72 k-points, spin-polarised) on 4 vCPUs (Intel Xeon).", "r²SCAN+rVV10 relaxation (8 atoms, 72 k-points, 6 steps): 32 s on 4 vCPUs (Intel Xeon).", "r²SCAN+rVV10 relaxation (8 atoms, 225 k-points, 2 steps): 9 s on 16 vCPUs (Intel Xeon).", "r²SCAN+rVV10 single point with band energies, 3 runs (8 atoms, 72 k-points): from 25 s (bands at 33 k-points) to 31 s (bands at 60 k-points) on 4 vCPUs (Intel Xeon), summing to 81 s.", "r²SCAN+rVV10+SOC single point with band energies, 2 runs (8 atoms, 36 k-points): 14 s (with a search for the band edges over many further k-points) and 25 s (bands at 11 k-points) on 16 vCPUs (Intel Xeon).", "Together these used 24 vCPU-minutes."]}}